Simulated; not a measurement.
{"formula": "Hf2ZrMn", "space_group": "P4/mmm", "property": "optical response and colour of a metal", "method": {"name": "r²SCAN", "program": "dft", "known_error": "In our tests on 21 metals, its reflectance near 633 nm missed the measured one by 4 percentage points in the median, but by 19 to 28 in copper, TiN and AuAl₂, and in an earlier test by 38 in VN."}, "notes": ["The spectrum is that of independent particles, without local fields or spin–orbit coupling. The free electrons' damping isn't calculated, but taken as 0.1 eV. The transitions between bands are smeared by 0.1 eV, and their lifetimes, which would smooth peaks and dips, are left out.", "A reflectance is a flat surface's at normal incidence, and the colour is that of its mirror reflection in daylight. They and ε are means over polarisations. The film is free-standing and has that mean ε, and the sunlight is AM1.5G. The sphere is far smaller than the wavelength, and a value for a range is a mean over photon energy.", "These are the figures of the magnetic order that is given, and can change much with that order. The plasma energy and colour can be far off if the moments are false.", "The lowest plasmon is taken as the first energy at which ε₁ rises through zero with an ε₂ under 2, or under 5 if that zero is sharp. The strongest peak of energy loss can lie far higher. Over 8 eV ε₁ often grazes zero, so the plasmon can be many eV wide, and another zero could have counted. Its energy hasn't been tested against measurement.", "The remaining notes are on the crystal's structure and ground state.", "r²SCAN can give a metal moments that are too large, or that the real one lacks, and can choose the wrong order."], "structure": {"cell": {"a": 3.154, "c": 8.271}, "sites": [["Hf", "2g", 0, 0, 0.2745], ["Zr", "1c", 0.5, 0.5, 0], ["Mn", "1d", 0.5, 0.5, 0.5]], "relaxed_in": "r²SCAN", "starting_structure": "a calculated one from the Alexandria database"}, "values": {"unscreened_plasma_energy_of_free_electrons_eV": 3.5, "least_unscreened_plasma_energy_over_polarisations_eV": 2.28, "polarisation_of_plasmon_and_onset": "across c", "lowest_plasmon_eV": 8.78, "interband_onset_eV": null, "reflectance_percent": {"450 nm": 52, "550 nm": 51, "633 nm": 58, "650 nm": 60}, "permittivity_at_633_nm": {"ε1": -5.5, "ε2": 16}, "interband_ε2": {"0.5 eV": 80, "0.75 eV": 61, "1 eV": 55, "1.25 eV": 36, "1.5 eV": 25, "2 eV": 15, "3 eV": 12, "5 eV": 8.7}, "plasmonic_quality_−ε1/ε2_at_633_nm": 0.34, "colour_CIELAB": {"L*": 77, "a*": 5, "b*": 1, "C*": 5}, "sunlight_absorbed_by_an_opaque_piece_percent": 38, "daylight_through_a_10_nm_film_percent": 29, "width_of_hyperbolic_range_eV": 0.0, "absorption_of_a_small_sphere_in_water_um2_per_um3": {"400 to 700 nm": 18, "700 to 1350 nm": 4.6}, "mean_interband_ε2_from_800_to_2500_nm": 50}, "ground_state": {"method": "r²SCAN", "program": "dft", "energy_above_hull_meV_per_atom": 102, "magnetic_order": "antiferromagnetic"}, "notes_on_the_results": {"notes": ["The free electrons' plasma energy is 3.50 eV (4.0 across c and 2.3 along c). The plasmon is given for light polarised across c, where the crystal conducts best. That polarisation's ε₁ first rises through zero at 2.38 eV, but with an ε₂ of 13 that is too damped to count as a plasmon. The lowest zero that is sharp, or has little loss, is the plasmon at 8.78 eV.", "For light polarised across c, the ε₂ of the transitions between bands is already over 1 at 0.3 eV, the lowest energy that is looked at, so no onset is given. A clear window, in which it stays under 1 just above the plasmon, is looked for only where the plasmon lies under 5 eV.", "The absorption of a small sphere of it in water has no strong, clear peak between 0.5 and 5 eV, but rises to 61 μm² per μm³ by 5 eV. The sphere's plasmon needs ε₁ near −3.5 and a small ε₂.", "From 0.44 eV to 0.92 eV, ε₁ is negative for one polarisation and positive for another, and that is the widest of several such stretches. But to count as hyperbolic it has to be larger in size than ε₂ in both, and no such range is 0.05 eV wide. Within that stretch it comes nearest at 0.76 eV, where ε is −23 + 59i across c and 25 + 72i along c."]}, "run_times": {"this_property": ["r²SCAN single point with independent-particle optics (8 atoms, 512 k-points, 128-point k-mesh for the optics, 170 bands, k·p interpolation between the k-points, spin-polarised): 4.1 min on 4 vCPUs (Intel Xeon)."]}}